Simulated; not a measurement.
{"formula": "YMnAl4", "space_group": "Pmma", "property": "plasma frequency and Fermi velocity", "method": {"name": "r²SCAN", "program": "The DFT code and BoltzTraP2 26.3.1", "known_error": "In our tests on 28 metals, its plasma frequencies missed the measured ones by 13% in the median and were mostly too high, most of all in the magnets Fe and FeSn, at 1.7 and 2.6 times the measured."}, "notes": ["BoltzTraP2 interpolated the bands from 440 irreducible k-points. The sums over the Fermi surface are at 300 K, without spin–orbit coupling. The plasma frequency is Drude's, unscreened. All electrons are taken to have one mean free path λ, which isn't calculated. Correlations that make electrons heavier are left out.", "These are the figures of the magnetic order that is given, and can change much with that order.", "The remaining notes are on the crystal's structure and ground state.", "r²SCAN can give a metal moments that are too large, or that the real one lacks, and can choose the wrong order."], "values": {"plasma_frequency_eV": 2.84, "rms_fermi_velocity_1e5_m_per_s": 4.17, "resistivity_times_mean_free_path_1e-16_ohm_m2": 29.0, "lowest_plasma_frequency_eV": 2.69, "highest_plasma_frequency_eV": 2.97, "resistivity_times_mean_free_path_along_best_axis_1e-16_ohm_m2": 26.8, "resistivity_times_mean_free_path_along_worst_axis_1e-16_ohm_m2": 31.5, "spin_polarisation_of_current_percent": -1}, "structure": {"cell": {"a": 7.719, "b": 4.016, "c": 6.835}, "sites": [["Y", "2e", 0.25, 0, 0.3754], ["Mn", "2e", 0.25, 0, 0.8022], ["Al", "2a", 0, 0, 0], ["Al", "2f", 0.25, 0.5, 0.0399], ["Al", "4j", 0.0663, 0.5, 0.6914]], "relaxed_in": "r²SCAN", "starting_structure": "a calculated one from the Alexandria database"}, "ground_state": {"method": "r²SCAN", "program": "dft", "energy_above_hull_meV_per_atom": 69, "magnetic_order": "ferromagnetic"}, "notes_on_the_results": {"notes": ["The plasma frequency is 2.97 eV along a, 2.85 along b and 2.69 along c, with a root mean square of 2.84.", "The resistivity times λ is 26.8 × 10⁻¹⁶ Ω m² along a, 28.9 along b and 31.5 along c, with a harmonic mean of 29.0.", "The mean plasma frequency is 1.99 eV for the majority spin and 2.02 eV for the minority spin, which add in squares. In these sums the two spins have 0.05 and 0.26 states per eV and atom, with root-mean-square velocities of 7.19 and 3.25 × 10⁵ m/s. With one relaxation time, the current's spin polarisation is 1%, in favour of the minority spin."]}, "run_times": {"this_property": ["r²SCAN single point with band energies, 5 runs (12 atoms, 480 k-points, spin-polarised): from 18 s (bands at 168 k-points) to 28 s (bands at 320 k-points) on 16 vCPUs (AMD EPYC), summing to 1.9 min.", "BoltzTraP2, band interpolation and Boltzmann transport, 3 runs (12 atoms, 12 bands): from 6 s (75 irreducible k-points) to 7 s (440 irreducible k-points) on 4 vCPUs (AMD EPYC), summing to 20 s.", "Together these used 32 vCPU-minutes."]}}